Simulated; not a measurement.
{"formula": "PtS2", "space_group": "P-3m1", "property": "the optical frequencies, with the atoms that move in each", "method": {"name": "lattice dynamics at Γ, starting from the crystal as relaxed in HSE06+D3", "program": "our DFT code", "run_in": "HSE06+D3", "as_run": ["Our DFT code calculated the vibrations at Γ by perturbation theory in HSE06+D3, for the relaxed crystal."], "in_general": "The harmonic frequencies at the zone centre of the primitive cell are calculated in the ground state's own method and magnetic order, for a metal or an insulator. They leave out the longitudinal shift, anharmonicity and the rest of the zone, so they can't show that a crystal is stable. Against 15 or more crystals' measurements, r²SCAN's and HSE06's highest frequency was typically 2 or 3% off, more if soft. Our DFT code gives the force constants, or VASP the forces on displaced atoms, from which our own scripts take them. The scripts impose the crystal's symmetry and the acoustic sum rule, and find the modes."}, "notes": ["Our DFT code calculated the vibrations at Γ by perturbation theory in HSE06+D3, for the relaxed crystal."], "structure": {"cell": {"a": 3.531, "c": 4.738}, "sites": [["Pt", "1a", 0, 0, 0], ["S", "2d", "1/3", "2/3", 0.2531]], "relaxed_in": "HSE06+D3", "starting_structure": "a measured one from the Crystallography Open Database"}, "values": {"lowest_optical_vibration_at_Γ_in_cm⁻¹": 333, "highest_vibration_at_Γ_without_the_longitudinal_shift_in_cm⁻¹": 360}, "notes_on_the_results": {"notes": ["Optical vibrations at Γ in cm⁻¹, each with the element that has the largest share of its kinetic energy: 333 (×2, 75% S), 337 (×2, 100% S), 352 (75% S), 360 (100% S). In a polar crystal these are the transverse frequencies.", "Each element's frequency in cm⁻¹, if one of its atoms moved in every primitive cell, all in step, with the other atoms held, as a root mean square over sites and directions: Pt 169 and S 321. That leaves out the forces between an atom and its own copies, the nearest 3.5 Å away, so an atom that moved alone could be far faster. The root mean square of all the frequencies at Γ, with the three acoustic ones as zero, is 280 cm⁻¹."]}, "run_times": {"this_calculation": ["Our DFT code, HSE06+D3 DFPT Γ-point phonons with their ground state (3 atoms, 525 k-points): 2.1 min on 16 vCPUs (Intel Xeon)."]}}